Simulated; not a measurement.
{"formula": "Ga8As7N", "space_group": "F-43m", "property": "band gap", "method": {"name": "HSE06, without phonons or spin–orbit coupling", "program": "dft", "known_error": "In our tests HSE06 closed several narrow gaps, of up to 0.3 eV, and an optical one of 0.75 eV. A zero can also be false where the real crystal has a lower symmetry."}, "notes": ["The calculation keeps the crystal's symmetry, so it could miss a gap that needs orbitals or charges to order, or atoms to pair."], "caution": "The crystal's structure or ground state is in some doubt; see the notes after the results.", "values": {"band_gap_eV": 0.0}, "structure": {"cell": {"a": 11.057}, "sites": [["Ga", "16e", 0.1259, 0.1259, 0.1259], ["Ga", "16e", 0.6107, 0.6107, 0.6107], ["As", "4a", 0, 0, 0], ["As", "24g", 0.501, 0.25, 0.25], ["N", "4b", 0.5, 0.5, 0.5]], "relaxed_in": "r²SCAN", "starting_structure": "an ordered model of a disordered alloy, made by putting other elements into a structure from the Materials Project or the Crystallography Open Database and relaxing it with the learned potential PET-OMat"}, "ground_state": {"method": "r²SCAN", "program": "dft", "energy_above_hull_meV_per_atom": 135, "band_gap_eV": 0.0, "magnetic_order": "none"}, "notes_on_the_results": {"notes": ["The bands touch, cross or nearly do, so any gap is under 0.05 eV.", "The band edges aren't followed once the gap has closed, so how far the bands overlap or have crossed is unknown.", "The remaining notes are on the crystal's structure and ground state.", "The ground state's bands, in r²SCAN, touch or overlap only slightly, and that functional can close a real gap."]}, "run_times": {"this_property": ["HSE06 single point with band energies (16 atoms, 4×4×4 k-mesh, bands at 3 k-points): 2.4 min on 16 vCPUs (AMD EPYC)."]}}